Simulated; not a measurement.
{"formula": "Pd2MnSn", "space_group": "Fm-3m", "property": "relaxed structure and ground state", "method": {"name": "revPBE+D3", "program": "dft", "in_general": "The crystal is relaxed with density functional theory in a plane-wave PAW code, using revPBE+D3, with spin. That is revPBE, a GGA functional, with the D3(BJ) correction for dispersion forces. DFT starts from a learned potential's guess (PET-MAD or PET-OMat) where that lies near the starting structure, and from the starting structure too where the guess goes far. A few collinear magnetic orders are tried wherever a moment survives, and the relaxation keeps the starting symmetry unless such an order lowers it. All this is at 0 K, for perfectly ordered crystals, without zero-point energy, spin–orbit coupling or a Hubbard U."}, "values": {"volume_Å3_per_atom": 15.73, "density_g_per_cm3": 10.2, "formation_energy_eV_per_atom": -0.424, "band_gap_eV": 0.0, "magnetic_order": "ferromagnetic", "net_spin_moment_μB_per_formula_unit": 4.13, "largest_atomic_spin_moment_μB": 3.89}, "structure": {"cell": {"a": 6.313}, "sites": [["Pd", "8c", 0.25, 0.25, 0.25], ["Mn", "4a", 0, 0, 0], ["Sn", "4b", 0.5, 0.5, 0.5]], "relaxed_in": "revPBE+D3", "starting_structure": "a measured one from the Crystallography Open Database", "before_relaxation": {"space_group": "Fm-3m", "cell": {"a": 6.383}, "sites": [["Pd", "8c", 0.25, 0.25, 0.25], ["Mn", "4a", 0, 0, 0], ["Sn", "4b", 0.5, 0.5, 0.5]]}}, "measured": ["Measured at an unlisted temperature: a = 6.383 Å (Physica Status Solidi, Sectio A: Applied Research 3, 959, 1970; COD 1538726). The relaxed volume is 3.2% smaller."], "notes_on_the_results": {"notes": ["Relaxed Pd₂MnSn: space group Fm-3m, 4 atoms in the primitive cell, 15.73 Å³ per atom, 10.20 g/cm³", "Neighbours: Pd has 4 Sn at 2.73 Å, 4 Mn at 2.73 Å and 6 Pd at 3.16 Å. Mn has 8 Pd at 2.73 Å and 6 Sn at 3.16 Å. Sn has 8 Pd at 2.73 Å and 6 Mn at 3.16 Å.", "Formation energy: −0.424 eV per atom, from fcc Pd (space group Fm-3m), antiferromagnetic γ-Mn (space group I4/mmm, not its usual form) and white Sn (space group I4_1/amd; revPBE+D3 puts this form 96 meV per atom lower than grey Sn).", "Magnetism: ferromagnetic, with a net moment of 4.13 μB per formula unit (μ₀M = 0.765 T). The moments within atomic spheres, whose radii are about 0.4 of each atom's shortest bond and so grow with it, are Pd 0.09, Mn 3.89, Sn −0.03 μB.", "This is the lowest state found from five collinear starts. On the structure relaxed from parallel spins, rougher runs with fewer k-points give the states these energies in meV per Mn, by the share of Mn–Mn pairs that are opposed: parallel, 0; 2/3 at 4.46 Å and 1/3 at 6.31 Å, +36; 1/4 at 4.46 Å and half at 6.31 Å, +40; half at 4.46 Å and all at 6.31 Å, +46. With each relaxed and with the full k-points, the best other state of short period lies 48 meV per Mn higher. An order that turns over less often, as with two layers up and two down, or unevenly, as with one spin in four, lies closer to parallel spins, at +36 meV per Mn in the rougher runs, but isn't counted as the best other state. The list leaves out further states, from +75 up.", "Band gap (revPBE+D3): none, so it is a metal. The density of states at the Fermi level, averaged over about 0.1 eV, is 0.43 per eV per atom. Its spin polarisation is 14%, in favour of the minority spin."]}, "run_times": {"this_calculation": ["revPBE+D3 single point, 7 runs (spin-polarised): from 4 s (4 atoms, 5×5×5 k-mesh) to 21 s (16 atoms, 128 k-points, light settings) on 4 vCPUs (AMD EPYC), summing to 77 s.", "revPBE+D3 relaxation, 2 runs (4 atoms, spin-polarised): 7 s (8×8×8 k-mesh, 5 steps) and 14 s (15×15×15 k-mesh, 4 steps) on 4 vCPUs (AMD EPYC).", "revPBE+D3 relaxation (8 atoms, 338 k-points, spin-polarised, 4 steps): 5 s on 16 vCPUs (AMD EPYC).", "revPBE+D3 single point with band energies (4 atoms, 15×15×15 k-mesh, bands at 132 k-points, spin-polarised): 10 s on 4 vCPUs (AMD EPYC).", "s-dftd3, D3 dispersion energies at several volumes (4 atoms): 1 s on 4 vCPUs (AMD EPYC).", "Together these used 8.6 vCPU-minutes."]}}